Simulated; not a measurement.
{"formula": "Hf4MnPd", "space_group": "P4/mmm", "property": "plasma frequency and Fermi velocity", "method": {"name": "r²SCAN", "program": "The DFT code and BoltzTraP2 26.3.1", "known_error": "In our tests on 28 metals, its plasma frequencies missed the measured ones by 13% in the median and were mostly too high, most of all in the magnets Fe and FeSn, at 1.7 and 2.6 times the measured."}, "notes": ["BoltzTraP2 interpolated the bands from 429 irreducible k-points. The sums over the Fermi surface are at 300 K, without spin–orbit coupling. The plasma frequency is Drude's, unscreened. All electrons are taken to have one mean free path λ, which isn't calculated. Correlations that make electrons heavier are left out.", "These are the figures of the magnetic order that is given, and can change much with that order.", "The remaining notes are on the crystal's structure and ground state.", "r²SCAN can give a metal moments that are too large, or that the real one lacks, and can choose the wrong order."], "values": {"plasma_frequency_eV": 3.74, "rms_fermi_velocity_1e5_m_per_s": 3.41, "resistivity_times_mean_free_path_1e-16_ohm_m2": 13.8, "lowest_plasma_frequency_eV": 2.86, "highest_plasma_frequency_eV": 4.1, "resistivity_times_mean_free_path_along_best_axis_1e-16_ohm_m2": 11.9, "resistivity_times_mean_free_path_along_worst_axis_1e-16_ohm_m2": 20.3, "spin_polarisation_of_current_percent": 10}, "structure": {"cell": {"a": 3.211, "c": 11.39}, "sites": [["Hf", "2g", 0, 0, 0.3458], ["Hf", "2h", 0.5, 0.5, 0.1645], ["Mn", "1a", 0, 0, 0], ["Pd", "1d", 0.5, 0.5, 0.5]], "relaxed_in": "r²SCAN", "starting_structure": "a calculated one from the Alexandria database"}, "ground_state": {"method": "r²SCAN", "program": "dft", "energy_above_hull_meV_per_atom": 58, "magnetic_order": "ferromagnetic"}, "notes_on_the_results": {"notes": ["The plasma frequency is 4.10 eV in the ab plane and 2.86 along c, with a root mean square of 3.74.", "The resistivity times λ is 11.9 × 10⁻¹⁶ Ω m² in the ab plane and 20.3 along c, with a harmonic mean of 13.8.", "The mean plasma frequency is 2.77 eV for the majority spin and 2.50 eV for the minority spin, which add in squares. In these sums the two spins have 0.38 and 0.52 states per eV and atom, with root-mean-square velocities of 3.89 and 3.02 × 10⁵ m/s. With one relaxation time, the current's spin polarisation is 10%, in favour of the majority spin."]}, "run_times": {"this_property": ["r²SCAN single point with band energies, 5 runs (6 atoms, 1,024 k-points, spin-polarised): from 21 s (bands at 168 k-points) to 43 s (bands at 320 k-points) on 16 vCPUs, summing to 2.9 min.", "BoltzTraP2, band interpolation and Boltzmann transport, 3 runs (6 atoms, 12 bands): from 7 s (72 irreducible k-points) to 11 s (429 irreducible k-points) on 4 vCPUs, summing to 25 s.", "Together these used 47 vCPU-minutes."]}}